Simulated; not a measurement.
{"formula": "NH4LiSO4", "space_group": "Pna2_1", "property": "refractive index and optical absorption", "method": {"name": "r²SCAN by independent particles, moved to HSE06's gap, without excitons, local fields, phonons or spin–orbit coupling", "program": "dft", "known_error": "In our tests on 54 crystals with direct gaps over 1.2 eV, it missed the refractive index measured below the gap by 3% on average, while Abbe numbers were about a quarter too high, and absorption near the edge was often only half the measured."}, "notes": ["The onsets share the error of HSE06's gap. In our tests on 19 crystals other than halides to which it gave over 6 eV, HSE06 missed the measured gap, mostly an edge of absorption, by 0.65 eV on average, and was usually too narrow.", "The remaining notes are on the crystal's structure and ground state.", "The gap in r²SCAN is typically 20 to 30% too narrow, by our tests."], "values": {"refractive_index_at_long_wavelengths": 1.51, "electronic_permittivity": 2.29, "refractive_index_at_589_nm": 1.52, "refractive_index_at_589_nm_by_polarisation": {"along a": 1.53, "along b": 1.52, "along c": 1.51}, "birefringence_at_long_wavelengths": 0.016, "birefringence_at_589_nm": 0.017, "abbe_number": 85, "onset_of_direct_absorption_at_1_per_μm_eV": 8.55, "onset_above_band_gap_eV": 1.38, "onset_of_direct_absorption_at_10_per_μm_eV": 9.31, "direct_absorption_at_589_nm_per_μm": 0, "efficiency_of_an_ideal_solar_cell_0.5_μm_thick_by_direct_absorption_percent": 0.0}, "measured": ["Measured: refractive index 1.437 (at 589 nm, only one index listed).", "Measured: size of the birefringence 0.002 (single crystal, at 589 nm)."], "structure": {"cell": {"a": 8.744, "b": 9.087, "c": 5.27}, "sites": [["Li", "4a", 0.1827, 0.0876, 0], ["N", "4a", 0.0037, 0.279, 0.4853], ["H", "4a", 0.0089, 0.8229, 0.9063], ["H", "4a", 0.0305, 0.2682, 0.6732], ["H", "4a", 0.093, 0.333, 0.3957], ["H", "4a", 0.0961, 0.6615, 0.9604], ["S", "4a", 0.203, 0.919, 0.4974], ["O", "4a", 0.035, 0.9091, 0.4973], ["O", "4a", 0.2303, 0.2825, 0.8949], ["O", "4a", 0.2422, 0.4426, 0.2619], ["O", "4a", 0.2479, 0.5461, 0.8393]], "relaxed_in": "r²SCAN", "starting_structure": "a calculated one from the Materials Project"}, "ground_state": {"method": "r²SCAN", "program": "dft", "energy_above_hull_meV_per_atom": 0, "magnetic_order": "none"}, "notes_on_the_results": {"notes": ["Every transition is moved up by 1.21 eV, which makes the least direct gap 7.17 eV, as in HSE06. That is also its band gap.", "The transition across r²SCAN's least direct gap, at Γ, is forbidden or nearly so: its Kane energy 2|p|²/m is under 0.01 eV. The first transition at that point whose mean Kane energy is 1 eV or more lies 1.83 eV higher.", "Direct absorption that is under 1 per μm, but can still matter in a thick piece, begins at the least direct gap of 7.17 eV.", "Some polarisation reaches 1 per μm at 8.32 eV, and at 8.96 eV all of them do, a spread of 0.64 eV. By axis, it is first reached at 8.32 eV along a, 8.71 eV along b and 8.96 eV along c.", "Up to 14 eV, the mean ε₂, smoothed, has peaks of 3.1 at 11.4 eV and 2.5 at 12.9 eV."]}, "run_times": {"this_property": ["HSE06 single point with band energies (44 atoms, 18 k-points, bands at 6 k-points): 27 s on 16 vCPUs (AMD EPYC).", "r²SCAN single point with independent-particle optics, 2 runs (44 atoms, 54 k-points): 23 s (1 k-point for the optics, 76 empty bands) and 2.4 min (110 empty bands) on 16 vCPUs (AMD EPYC).", "Together these used 51 vCPU-minutes."]}}